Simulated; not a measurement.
{"formula": "Sc3Cu4Ga4", "space_group": "Immm", "property": "relaxed structure and formation energy", "method": {"name": "r²SCAN", "program": "dft", "known_error": "On alloys and other crystals with few anions or none in our tests, it missed measured formation enthalpies by 0.05 eV per atom and volumes by 1.5% on average. Its competing phases and elements may have used any of our builds. Put on one zero, their energies agreed within 0.13 meV per atom in nine of ten, but about one magnetic run in fifty ended in another state."}, "notes": ["A learned potential took the relaxation's first steps, and DFT finished it. No distortion of lower symmetry was looked for, except any that an order of spins or orbitals brings, so the crystal may be unstable against one.", "The hull is built from a list of measured and predicted phases of these elements, in the same method. Most of those were relaxed by a learned potential and then loosely by DFT, which in a few left the potential's cell as it was.", "In our tests the cohesive energies of 22 transition metals missed by 0.4 eV per atom on average, and a compound carries its elements' errors in proportion.", "The states at the Fermi level are averaged over about 0.1 eV.", "A label such as Sc1 counts that element's sites, in the structure's order.", "The formation energy is relative to hcp Sc (ferromagnetic in r²SCAN, unlike the real metal; the moments lower that metal by about 40 meV per Sc atom), fcc Cu and α-Ga.", "Our list of phases has no other structure of this formula, so none was compared."], "values": {"formation_energy_eV_per_atom": -0.461, "energy_above_hull_meV_per_atom": 38, "cohesive_energy_eV_per_atom": 4.01, "band_gap_eV": 0.0, "states_at_fermi_level_per_eV_per_atom": 0.65, "unenhanced_sommerfeld_coefficient_mJ_per_K2_per_mol_of_atoms": 1.54, "density_g_per_cm3": 6.29, "volume_Å3_per_atom": 16.02, "magnetic_order": "none", "dimensions_of_bonding": 3, "is_polar": false, "nearest_neighbours_Å": {"Cu–Ga": 2.43, "Sc–Ga": 2.87}, "neighbours": {"Sc1": "6 Ga (4 at 2.88 and 2 at 2.91 Å), 8 Cu at 3.30 Å and 4 Sc at 3.69 Å", "Sc2": "6 Ga (2 at 2.87 and 4 at 2.89 Å), 6 Cu (2 at 2.93 and 4 at 2.96 Å) and 3 Sc (1 at 3.27 and 2 at 3.69 Å) [2 more Ga at 3.55 Å]", "Cu": "4 Ga (1 at 2.43, 2 at 2.46 and 1 at 2.48 Å), 3 Cu (1 at 2.49 and 2 at 2.95 Å) and 5 Sc (1 at 2.93, 2 at 2.96 and 2 at 3.30 Å)", "Ga1": "2 Cu at 2.43 Å, 1 Ga at 2.52 Å and 6 Sc (2 at 2.88 and 4 at 2.89 Å)", "Ga2": "6 Cu (4 at 2.46 and 2 at 2.48 Å) and 3 Sc (2 at 2.87 and 1 at 2.91 Å)"}, "lowest_mixture_of_other_formulas": [{"formula": "Sc3Cu8Ga4", "space_group": "Fm-3m", "share_of_atoms": 0.455, "formation_energy_eV_per_atom": -0.37, "structure_is_by_analogy": true}, {"formula": "Sc2CuGa3", "space_group": "P3m1", "share_of_atoms": 0.364, "formation_energy_eV_per_atom": -0.629, "structure_is_by_analogy": true}, {"formula": "ScCuGa", "space_group": "Imm2", "share_of_atoms": 0.182, "formation_energy_eV_per_atom": -0.561, "structure_is_from": "Alexandria"}], "energy_above_that_mixture_meV_per_atom": 38}, "structure": {"cell": {"a": 4.049, "b": 6.615, "c": 13.163}, "sites": [["Sc", "2a", 0, 0, 0], ["Sc", "4j", 0.5, 0, 0.3758], ["Cu", "8l", 0, 0.3116, 0.3256], ["Ga", "4h", 0, 0.1904, 0.5], ["Ga", "4i", 0, 0, 0.2212]], "relaxed_in": "r²SCAN", "before_relaxation": {"source": "a calculated one from the Alexandria database", "space_group": "Immm", "cell": {"a": 4.077, "b": 6.687, "c": 13.285}, "sites": [["Sc", "2a", 0, 0, 0], ["Sc", "4j", 0.5, 0, 0.3755], ["Cu", "8l", 0, 0.311, 0.3261], ["Ga", "4h", 0, 0.1907, 0.5], ["Ga", "4i", 0, 0, 0.2209]]}}, "notes_on_the_results": {"notes": ["The relaxed crystal is itself among the listed phases, one from Alexandria.", "No lower state came from starting with parallel or opposed spins."]}, "run_times": {"relaxation_and_ground_state": ["The learned potential PET-MAD, first guess at the structure, which DFT may not use (11 atoms): 11 s on 4 vCPUs (AMD EPYC).", "r²SCAN single point, 8 runs (11 atoms): from 12 s (240 k-points, light settings) to 28 s (480 k-points) on 4 vCPUs (AMD EPYC), summing to 2.5 min.", "r²SCAN single point, 4 runs (22 atoms, spin-polarised, light settings): from 21 s (96 k-points) to 28 s (144 k-points) on 16 vCPUs (AMD EPYC), summing to 96 s.", "r²SCAN relaxation, 2 runs (11 atoms): 17 s (243 k-points, 5 steps) and 19 s (480 k-points, 4 steps) on 16 vCPUs.", "r²SCAN single point with band energies (11 atoms, 240 k-points, bands at 210 k-points): 16 s on 16 vCPUs (AMD EPYC).", "Together these used 50 vCPU-minutes."]}}